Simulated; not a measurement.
{"formula": "MoS2", "space_group": "P6_3/mmc", "property": "a dopant's or impurity's charge states, levels and formation energy", "of": {"defect": "H on S's site"}, "series": ["Guests on S's site in MoS2 (P6_3/mmc)", "H on S's site in different crystals"], "results": {"r²SCAN+rVV10": {"method": {"name": "r²SCAN+rVV10 supercell at one k-point, searched from several starting structures in PBEsol, corrected for its size, and set against HSE06's band edges, with the energies of the states that are stable or nearly so from a larger supercell of 114 atoms at four k-points", "program": "VASP 6.6.1 for the supercells and the alignment of the band edges, and our DFT code for the host's permittivities, gap in HSE06 and competing phases, with our own scripts for the search, the relaxations and the size correction", "known_error": "As it's run here, 16 levels of single donors were 0.12 eV from measured ones on average, or 39% of their mean depth. It gave no value for 4 more, which may be the harder ones. The tests of the method as it's run here weren't blind: the calculation, and our rules for which values count, were refined after results on those cases had been seen, though nothing was fitted to them. With earlier builds and no larger supercell, a blind test missed our pass mark on 20 donors, whose depths were 0.15 eV from measured ones on average (75% of the mean depth). Formation energies were checked only for 8 interstitial 3d metals in Si, and were 0.43 eV (16%) from measured ones on average, and mostly too low.", "formation_energies": "They are VASP's, all raised by 0.03 eV, which is our DFT code's difference from it on single points at a charge of 0, each with its own elements. That is because VASP's PAW files here are lighter."}, "values": {"host_band_gap_in_HSE06_eV": 1.48, "stable_charges": [1, 0, -1], "transition_levels": [{"charges": "+1/0", "above_valence_band_eV": 0.34, "below_conduction_band_eV": 1.14}, {"charges": "0/-1", "above_valence_band_eV": 0.8, "below_conduction_band_eV": 0.68}], "formation_energy_with_fermi_level_at_valence_band_top_eV": {"+1": 1.61, "0": 1.94, "-1": 2.75, "-2": 4.63}, "formation_energy_with_fermi_level_in_mid_gap_eV": 1.94, "growth_for_these_energies": {"favours_the_defect": "most", "chemical_potentials_from_elements_at_0_K_eV": {"H": -0.71, "S": -1.49}, "in_equilibrium_with": ["H₂ gas at 1000 K and 1 bar", "elemental Mo"]}, "unpaired_electrons": {"+1": 0, "0": 1, "-1": 2}, "capture_of_a_carrier": {"check_of_the_relaxation_energy": {"method": "r²SCAN+rVV10 in VASP, on its own structures, corrected for each cell's size", "in_the_first_supercell_at_one_k_point_eV": 0.1, "in_114_atoms_with_four_k_points_eV": 0.07}, "charge_before": -1, "captures": "hole", "zero_phonon_line_eV": 0.8, "relaxation_energy_eV": 0.1, "mean_phonon_energy_meV": 35, "huang_rhys_factor": 2.9, "classical_barrier_to_nonradiative_capture_eV": 1.24, "emission_peak_if_radiative_eV": 0.7, "emission_width_at_300_K_eV": 0.18}}, "bader_charges": {"method": "Bader's partition of r²SCAN+rVV10's density in our DFT code, on VASP's structures and spins, in units of e. They are usually much smaller than formal charges.", "by_the_cell's_charge": {"+1": {"guest": -0.42, "atom_that_it_replaces": -0.66, "nearest_neighbours": [{"element": "Mo", "count": 3, "mean_charge": 1.3, "in_the_perfect_crystal": 1.32}]}, "0": {"guest": -0.41, "atom_that_it_replaces": -0.66, "nearest_neighbours": [{"element": "Mo", "count": 3, "mean_charge": 1.26, "in_the_perfect_crystal": 1.32}]}, "−1": {"guest": -0.4, "atom_that_it_replaces": -0.66, "nearest_neighbours": [{"element": "Mo", "count": 3, "mean_charge": 1.23, "in_the_perfect_crystal": 1.32}]}}}, "second_code": {"method": "Our DFT code repeated the stable states in r²SCAN+rVV10 as single points on VASP's structures and spins, with its own PAW files and its own energies of the elements. It then searched each for a lower electronic state, with the spin free and the atoms held. The structures, the band edges, any change in a larger supercell and any hydrogen-like estimate are taken from the first calculation, so those aren't checked.", "levels_above_valence_band": {"(+1/0)": {"VASP_eV": 0.34, "dft_eV": 0.33, "difference_as_percent_of_the_gap": -0.3}, "(0/−1)": {"VASP_eV": 0.8, "dft_eV": 0.79, "difference_as_percent_of_the_gap": -1.1}}, "formation_energy_from_the_elements_in_mid_gap": {"VASP_eV": 2.7, "dft_eV": 2.72, "difference_as_percent": 1.0}, "search_by_charge": {"+1": "It found no state more than 0.05 eV lower.", "0": "It found no state more than 0.05 eV lower.", "−1": "It found no state more than 0.05 eV lower."}}, "g0w0": {"method": "Our DFT code ran G₀W₀ from r²SCAN, without spin–orbit coupling, on the host's own cell, with a k-mesh of 5×5×2, and on the defect's closed shells, with the supercell's 54 sites and one k-point. A closed shell's quasiparticle gives the level with the atoms held, and our own code corrects that for the cell's size, taking its charge as a point. It also adds the change that treating the layers as dielectric slabs makes to r²SCAN+rVV10's level in that cell. VASP's energy of the relaxation that follows is added where an electron leaves, and subtracted where one arrives. A level that takes several electrons at once is the mean of its steps. These levels weren't converged in the cell's size or checked against measurements, and a d or f level can depend strongly on the functional from which G₀W₀ starts.", "host's_gap_eV": 1.41, "levels": {"(+1/0)": {"r²SCAN+rVV10's_level_as_percent_of_HSE06's_gap": 23, "G₀W₀'s_level_above_its_valence_band_eV": 0.26, "as_percent_of_its_gap": 18, "steps": [{"from_charge": 1, "to_charge": 0, "G₀W₀'s_level_with_the_atoms_held_eV": 0.3, "r²SCAN+rVV10's_relaxation_energy_eV": 0.05, "change_in_a_larger_supercell_eV": 0.01}]}}}}, "HSE06": {"method": {"name": "HSE06 supercell at one k-point, with the atoms relaxed from where r²SCAN+rVV10 left them after a search in PBEsol, and corrected for its size, with r²SCAN+rVV10's changes of energy in a larger supercell of 114 atoms at four k-points", "program": "Our DFT code, after the semilocal runs in VASP 6.6.1, with our own scripts for the search, the relaxations and the size correction", "known_error": "As it's run here, 19 levels of single donors were 0.10 eV from measured ones on average, or 32% of their mean depth. It gave no value for 1 more, which may be the harder ones. The tests of the method as it's run here weren't blind: the calculation, and our rules for which values count, were refined after results on those cases had been seen, though nothing was fitted to them. With an earlier build of VASP, no larger supercell and the atoms held, a blind test missed our pass mark on 20 donors, whose depths were 0.13 eV from measured ones on average (59% of the mean depth)."}, "values": {"host_band_gap_eV": 1.35, "stable_charges": [1, 0, -1], "transition_levels": [{"charges": "+1/0", "above_valence_band_eV": 0.18, "below_conduction_band_eV": 1.16}, {"charges": "0/-1", "above_valence_band_eV": 0.59, "below_conduction_band_eV": 0.76}]}}, "DD-RSH-CAM": {"method": {"name": "DD-RSH-CAM supercell at one k-point, with the atoms relaxed from where r²SCAN+rVV10 left them after a search in PBEsol, and corrected for its size, with r²SCAN+rVV10's changes of energy in a larger supercell of 114 atoms at four k-points", "program": "Our DFT code, after the semilocal runs in VASP 6.6.1, with our own scripts for the search, the relaxations and the size correction", "known_error": "As it's run here, 20 levels of single donors were 0.15 eV from measured ones on average, or 50% of their mean depth, and mostly too deep. The tests of the method as it's run here weren't blind: the calculation, and our rules for which values count, were refined after results on those cases had been seen, though nothing was fitted to them. With an earlier build of VASP, no larger supercell and the atoms held, a blind test missed our pass mark on 17 donors, whose depths were 0.19 eV from measured ones on average (79% of the mean depth)."}, "values": {"host_band_gap_eV": 1.38, "stable_charges": [1, 0, -1], "transition_levels": [{"charges": "+1/0", "above_valence_band_eV": 0.19, "below_conduction_band_eV": 1.19}, {"charges": "0/-1", "above_valence_band_eV": 0.58, "below_conduction_band_eV": 0.8}]}}}, "formation_energy_from_the_elements_in_mid_gap": {"about": "The guest comes from its element at 0 K, and any atom that it replaces returns to its own, so no compound limits their chemical potentials. The Fermi level is in the middle of HSE06's gap, and each method has its own lowest charge there. The elements have r²SCAN's structures and magnetic orders in each method, but for weak moments and moves worth under 0.05 eV, and any change that r²SCAN found in a larger supercell is added in each. Unless it's noted otherwise, the r²SCAN and rev-vdW-DF2 values are VASP's, shifted by our DFT code's difference from it on single points in r²SCAN. The HSE06 value comes from the same code and supercells as its levels, with no dispersion forces. The rev-vdW-DF2 value comes from single points in VASP on r²SCAN's structures and spins, at each charge within 0.5 eV of the lowest in r²SCAN. HSE06's and rev-vdW-DF2's formation energies haven't been checked against measurements. The charge in mid-gap is 0 in r²SCAN+rVV10, −1 in HSE06, 0 in rev-vdW-DF2.", "r²SCAN+rVV10": {"program": "VASP, shifted towards our DFT code", "charge": 0, "energy_eV": 2.72}, "HSE06": {"program": "our DFT code", "charge": -1, "energy_eV": 2.51, "by_charge_with_fermi_level_at_valence_band_top_eV": {"+1": 2.41, "0": 2.6, "−1": 3.18}}, "rev-vdW-DF2": {"program": "VASP, shifted towards our DFT code", "charge": 0, "energy_eV": 2.78}, "agreement": {"on_the_sign": "they agree", "spread_eV": 0.27, "spread_as_percent_of_the_mean_size": 10}}, "explaining_quantities": {"about": "These are for the first supercell, and the charges that came out stable, except those whose energy is only an estimate. Each functional relaxes from the last one's structure, and stops once it's predicted to gain under 8 meV more (16 in r²SCAN, after its first step), so distances may be a few hundredths of an Å off its own minimum, or still the last one's. One k-point can split bonds that should be equal, by as much as 6% for a soft centre in a narrow gap, and so a splitting of that size doesn't show a real distortion. A guest's move off its site may be false too. Orbitals are Kohn–Sham ones at the supercell's one k-point, which misses the band edges, and count from that functional's own valence-band top with no correction for the cell's charge, so they aren't transition levels. The nearest atoms needn't all be bonded.", "host_band_edges_on_r²SCAN+rVV10's_structure_with_the_mean_potentials_aligned": {"r²SCAN+rVV10": {"valence_band_top_eV": 0.0, "conduction_band_bottom_eV": 1.02}, "HSE06": {"valence_band_top_eV": -0.29, "conduction_band_bottom_eV": 1.19}}, "host_static_permittivity_in_r²SCAN_principal_values": [5.8, 14.8, 14.8], "r²SCAN+rVV10": {"moments_and_shares": "within VASP's atomic spheres", "nearest_atoms_of_the_replaced_atom_Å": {"Mo": [2.4, 2.4, 2.4]}, "by_charge": {"+1": {"no_atom_moved_in_this_functional": true, "nearest_atoms_Å": {"Mo": [2.03, 2.06, 2.06]}, "guest_off_its_site_Å": 0.57, "largest_move_of_a_host_atom_Å": 0.06, "the_cell's_moment_μB": 0, "highest_filled_orbital": {"eV": -0.41, "percent_on_the_guest": 0}, "lowest_empty_orbital": {"eV": 0.03, "percent_on_the_guest": 0}}, "0": {"no_atom_moved_in_this_functional": true, "nearest_atoms_Å": {"Mo": [2.03, 2.05, 2.06], "S": [2.53]}, "guest_off_its_site_Å": 0.61, "largest_move_of_a_host_atom_Å": 0.07, "the_cell's_moment_μB": 1, "moment_on_the_guest_μB": -0.01, "highest_filled_orbital": {"eV": 0.09, "percent_on_the_guest": 0}, "lowest_empty_orbital": {"eV": 0.49, "percent_on_the_guest": 0}}, "-1": {"no_atom_moved_in_this_functional": true, "nearest_atoms_Å": {"Mo": [2.0, 2.02, 2.15]}, "guest_off_its_site_Å": 0.63, "largest_move_of_a_host_atom_Å": 0.05, "the_cell's_moment_μB": 2, "moment_on_the_guest_μB": -0.02, "highest_filled_orbital": {"eV": 0.57, "percent_on_the_guest": 0}, "lowest_empty_orbital": {"eV": 1.27, "percent_on_the_guest": 0}}}}, "HSE06": {"moments_and_shares": "Hirshfeld's and Voronoi's, in our DFT code", "nearest_atoms_of_the_replaced_atom_Å": {"Mo": [2.39, 2.39, 2.39]}, "by_charge": {"+1": {"nearest_atoms_Å": {"Mo": [2.06, 2.08, 2.08], "S": [2.58]}, "guest_off_its_site_Å": 0.5, "largest_move_of_a_host_atom_Å": 0.06, "the_cell's_moment_μB": 0, "highest_filled_orbital": {"eV": -0.43, "percent_on_the_guest": 0}, "lowest_empty_orbital": {"eV": 0.41, "percent_on_the_guest": 8}}, "0": {"nearest_atoms_Å": {"Mo": [2.04, 2.06, 2.07], "S": [2.54]}, "guest_off_its_site_Å": 0.56, "largest_move_of_a_host_atom_Å": 0.07, "the_cell's_moment_μB": 1, "moment_on_the_guest_μB": 0.01, "highest_filled_orbital": {"eV": -0.09, "percent_on_the_guest": 7}, "lowest_empty_orbital": {"eV": 0.92, "percent_on_the_guest": 8}}, "-1": {"nearest_atoms_Å": {"Mo": [1.99, 2.02, 2.15]}, "guest_off_its_site_Å": 0.63, "largest_move_of_a_host_atom_Å": 0.05, "the_cell's_moment_μB": 2, "moment_on_the_guest_μB": 0.02, "highest_filled_orbital": {"eV": 0.38, "percent_on_the_guest": 8}, "lowest_empty_orbital": {"eV": 1.64, "percent_on_the_guest": 0}}}}, "DD-RSH-CAM": {"moments_and_shares": "Hirshfeld's and Voronoi's, in our DFT code", "nearest_atoms_of_the_replaced_atom_Å": {"Mo": [2.39, 2.39, 2.39]}, "by_charge": {"+1": {"nearest_atoms_Å": {"Mo": [2.06, 2.07, 2.07], "S": [2.57]}, "guest_off_its_site_Å": 0.51, "largest_move_of_a_host_atom_Å": 0.06, "the_cell's_moment_μB": 0, "highest_filled_orbital": {"eV": -0.42, "percent_on_the_guest": 0}, "lowest_empty_orbital": {"eV": 0.44, "percent_on_the_guest": 8}}, "0": {"nearest_atoms_Å": {"Mo": [2.03, 2.05, 2.07], "S": [2.54]}, "guest_off_its_site_Å": 0.57, "largest_move_of_a_host_atom_Å": 0.07, "the_cell's_moment_μB": 1, "moment_on_the_guest_μB": 0.01, "highest_filled_orbital": {"eV": -0.1, "percent_on_the_guest": 7}, "lowest_empty_orbital": {"eV": 0.92, "percent_on_the_guest": 8}}, "-1": {"nearest_atoms_Å": {"Mo": [1.99, 2.02, 2.14]}, "guest_off_its_site_Å": 0.63, "largest_move_of_a_host_atom_Å": 0.05, "the_cell's_moment_μB": 2, "moment_on_the_guest_μB": 0.02, "highest_filled_orbital": {"eV": 0.35, "percent_on_the_guest": 8}, "lowest_empty_orbital": {"eV": 1.65, "percent_on_the_guest": 0}}}}}, "structure": {"host": {"relaxed_in": "r²SCAN+rVV10", "relaxed_by": "our DFT code", "cell": {"a": 3.173, "c": 12.436}, "sites": [["Mo", "2c", "1/3", "2/3", 0.25], ["S", "4f", "1/3", "2/3", 0.6249]], "starting_structure": "a measured one from the Crystallography Open Database"}, "defect_in_r²SCAN+rVV10": {"supercell_vectors_Å": [[9.52, 0.0, 0.0], [4.76, 8.244, 0.0], [0.0, 0.0, 12.436]], "the_16_nearest_atoms_from_the_guest_by_charge_Å": {"+1": [["Mo", -0.03, 1.78, 0.98], ["Mo", 1.54, -0.95, 0.97], ["Mo", -1.56, -0.93, 0.96], ["S", -0.02, -0.04, 2.55], ["S", 1.55, 2.67, -0.59], ["S", -1.59, 2.67, -0.6], ["S", 3.11, -0.04, -0.59], ["S", -3.15, -0.03, -0.59], ["S", 1.54, -2.75, -0.6], ["S", -1.58, -2.75, -0.59], ["Mo", 3.13, 1.79, 0.97], ["Mo", -3.16, 1.79, 0.96], ["Mo", -0.01, -3.67, 0.96], ["S", 1.55, 2.72, 2.52], ["S", 3.14, -0.06, 2.51], ["S", -1.58, 2.73, 2.52]], "0": [["Mo", -1.57, -0.91, 0.92], ["Mo", 1.52, -0.97, 0.97], ["Mo", -0.08, 1.81, 0.97], ["S", -0.04, -0.02, 2.53], ["S", 3.07, -0.04, -0.62], ["S", 1.5, 2.68, -0.62], ["S", 1.51, -2.75, -0.64], ["S", -1.62, 2.69, -0.64], ["S", -1.59, -2.73, -0.63], ["S", -3.17, -0.01, -0.62], ["Mo", 3.11, 1.8, 0.92], ["Mo", -0.03, -3.67, 0.93], ["Mo", -3.2, 1.81, 0.93], ["S", 3.13, -0.03, 2.47], ["S", 1.54, 2.73, 2.48], ["S", -3.2, -0.05, 2.46]], "-1": [["Mo", -1.56, -0.81, 0.95], ["Mo", 1.58, -0.82, 0.95], ["Mo", 0.0, 1.93, 0.96], ["S", 0.01, 0.1, 2.51], ["S", -1.56, -2.61, -0.64], ["S", 1.57, -2.61, -0.64], ["S", -3.12, 0.09, -0.64], ["S", 3.13, 0.09, -0.64], ["S", -1.56, 2.81, -0.64], ["S", 1.56, 2.81, -0.64], ["Mo", 0.01, -3.56, 0.91], ["Mo", -3.15, 1.93, 0.91], ["Mo", 3.18, 1.93, 0.91], ["S", -1.59, -2.66, 2.47], ["S", 1.6, -2.66, 2.47], ["S", -3.17, 0.09, 2.47]]}}}, "notes": {"on all the methods": ["Charges from +1 to −3 were calculated, in a supercell of 54 atoms whose images lie 9.5 Å apart. There, at one mean-value k-point, away from Γ, VASP relaxed 32 defect structures with PBEsol, and then, with r²SCAN+rVV10, the best at each charge that the defect held. A relaxation stops, often at its first step in the second functional, once it is predicted to gain under 4 meV more in the first or 8 meV in the second (16 after its first step), and that gain is counted. One that runs out of steps may have up to 50 meV left. The size correction (after Kumagai and Oba) uses a static permittivity of 5.8 to 14.8 by axis. That correction takes the crystal as uniform, and served for the search's comparisons of sites, structures and spins in PBEsol and r²SCAN+rVV10, and for relaxation energies. For the formation energies and levels it was then replaced, in each functional and supercell, by a like correction for a Gaussian charge in a stack of dielectric slabs, one for each layer, with 0.7 Å of vacuum between them and the same overall permittivities. That includes a dipole across the nearest gap between layers, whose size was matched to the far atoms' potentials. None of the tests against measurements used the slabs. Of the structures in PBEsol, 16 began from random distortions, at charges of +1, 0, −1 and −2. Where PBEsol left other forms near the best there, the lowest few were relaxed in r²SCAN+rVV10 too. That stage found no clearly lower state that is counted. Since the first supercell's size can decide between close structures, one more of them, at a charge of 0, was relaxed in r²SCAN+rVV10 in a larger one too. No clearly lower state came of that.", "Each layer's mean position in its plane was held, since in a supercell one defect can make whole layers slide, as it couldn't in a large crystal.", "Only the nearest neighbours are listed, so longer bonds may be left out.", "Every value leaves out spin–orbit coupling, which in r²SCAN+rVV10 hardly changes the host's gap.", "The host was relaxed with its symmetry kept. On a coarser k-mesh that both codes took, VASP's gap with the supercell's PAW files differs from our DFT code's in HSE06 by +0.013 eV (+0.9%), and in DD-RSH-CAM by +0.011 eV (+0.7%).", "DD-RSH-CAM's share of exact exchange comes from the electronic permittivity in r²SCAN, and wasn't made self-consistent. Fitted to the screening in the random-phase approximation on r²SCAN's bands, its inverse range is 1.39 Å⁻¹.", "The search can still miss a lower structure. In 91 settled defects of a random sample, twelve further random starting structures at each charge that they held lowered the least energy at some Fermi level by over 0.1 eV in 11, in r²SCAN's first supercell. The median of those falls was 0.4 eV (17% of the gap), and the largest 1.9 eV. Counting unstable charges too, 27 of 424 states fell by over 0.1 eV. This record's values include no such further random structures.", "To scale any error here, 0.1 eV is 6.8% of this crystal's gap in HSE06. The tests and other runs of ours that the methods' notes cite mostly used earlier builds of the programs."], "on r²SCAN+rVV10": ["Aligned by the mean electrostatic potential, HSE06's valence-band top lies 0.29 eV below r²SCAN+rVV10's, and its conduction-band bottom 0.17 eV above r²SCAN+rVV10's, whose gap is 1.02 eV with the supercell's settings. Unless it is said below, a deep level stays put while those edges move, so its depth changes by that edge's shift.", "With r²SCAN+rVV10, VASP also relaxed the states that are stable or nearly so in a larger supercell, of 114 atoms whose images lie 13.8 Å apart, and corrected them likewise. That changed their energies by −0.07 eV at +1, −0.06 eV at 0 and −0.04 eV at −1. In that cell they and the perfect crystal were last relaxed with four k-points in place of one, which by itself changed their energies by up to 0.01 eV. The results include those changes, while the structures and the relaxation that follows a capture are the first cell's. Any other charge takes the change of the nearest one that was repeated. Counting from the valence-band top, the first cell alone gave (+1/0) at 0.32 eV; (0/−1) at 0.79 eV.", "At a charge of +1, it has 3 Mo at 2.05 Å, where S had 3 Mo at 2.40 Å, and lies 0.6 Å off the site. At a charge of 0, with one unpaired electron and 83% of the atoms' spin on two Mo, it has 3 Mo at 2.05 Å, where S had 3 Mo at 2.40 Å, and lies 0.6 Å off the site. At a charge of −1, with two unpaired electrons and 88% of the atoms' spin on three Mo, it has 3 Mo at 2.00 to 2.15 Å, where S had 3 Mo at 2.40 Å, and lies 0.6 Å off the site.", "At a charge of −1 the defect can capture a hole from the valence-band top, which frees 0.80 eV. The atoms then move, by 1.0 amu^½ Å in mass-weighted distance, and give 0.10 eV to phonons, so the emission peaks at 0.70 eV. By the forces that set off that motion, the phonons' mean energy is 35 meV, and so the Huang–Rhys factor is 2.9. That makes the band 0.14 eV wide at half its height in the cold, and 0.18 eV at 300 K. The two states' parabolas cross 1.2 eV up, which is the classical barrier to capture without light. Any error in HSE06's gap passes into these energies. Stiff modes rule the phonons' mean energy, so the Huang–Rhys factor is a lower bound. In our tests of an earlier version of this method in GaN, emission peaks were 0.15 to 0.9 eV too low, or 4 to 26% of its gap.", "These numbers aren't settled, and are only for information. With the Fermi level at the valence-band top, the formation energy came out at 6.60 eV at a charge of −3.", "H₂ is taken as no richer than at 1000 K and 1 bar, and all else is at 0 K. ", "At a charge of −2, where it isn't stable, the last carriers may be the band's own, which only so small a cell holds near the defect.", "The chemical potentials rest on energies at 0 K in r²SCAN+rVV10, by our DFT code, of the elements, the host and any competing phases, each relaxed within its symmetry and searched for lower magnetic states in small cells. Those phases were picked from lists of known and predicted crystals by earlier calculations and learned potentials' estimates, so one may have been missed. Unmeasured cells that seem to be only the host with a little of the guest weren't counted."], "on HSE06": ["Our DFT code then relaxed the perfect cell and five of the defect's structures in HSE06, on the same lattice but without dispersion forces. The perfect cell's atoms moved by up to 0.02 Å, which gained 0.14 eV, and the defect's structures were given the same moves beforehand. The valence-band top and the gap of 1.35 eV are HSE06's by our DFT code for the crystal's own cell, whose atoms were relaxed likewise, but on a k-mesh and with its symmetry kept. That narrowed the gap by 0.13 eV.", "At each structure's end our DFT code searched for a lower electronic state, with the net spin free. The atoms were held in that search, so it can miss a state that is lower only once they have moved. At a charge of −3 it found a state 0.54 eV lower, with a net moment of 0.0 μB, which isn't counted, since the host's atoms take moments in it.", "With r²SCAN+rVV10, VASP also relaxed the states that are stable or nearly so in a larger supercell, of 114 atoms whose images lie 13.8 Å apart, and corrected them likewise. That changed their energies by −0.07 eV at +1, −0.06 eV at 0 and −0.04 eV at −1. In that cell they and the perfect crystal were last relaxed with four k-points in place of one, which by itself changed their energies by up to 0.01 eV. HSE06 wasn't run in that cell, and its energies at those charges are given the same changes. Any other charge takes the change of the nearest one that was repeated.", "As the Fermi level rises through the gap, the defect's charge goes from +1 to 0, then −1. (+1/0) lies 0.18 eV above the valence-band top and 1.16 eV below the conduction-band bottom. (0/−1) lies 0.59 eV above the valence-band top and 0.76 eV below the conduction-band bottom.", "Counting from the valence-band top, the study from r²SCAN+rVV10's energies, in HSE06's gap of 1.48 eV on r²SCAN's structure, has (+1/0) at 0.34 eV; (0/−1) at 0.80 eV.", "At a charge of +1, it has 3 Mo at 2.07 Å, where S had 3 Mo at 2.39 Å, and lies 0.5 Å off the site. At a charge of 0, with one unpaired electron and 74% of the atoms' spin on two Mo, it has 3 Mo at 2.04 to 2.07 Å, where S had 3 Mo at 2.39 Å, and lies 0.6 Å off the site. At a charge of −1, with two unpaired electrons and 79% of the atoms' spin on three Mo, it has 3 Mo at 1.99 to 2.15 Å, where S had 3 Mo at 2.39 Å, and lies 0.6 Å off the site.", "The defect's own relaxation in HSE06 gained 0.00 eV at +1, 0.00 eV at 0, 0.00 eV at −1, 0.07 eV at −2 and 0.02 eV at −3.", "At a charge of 0 the defect can capture an electron from the conduction-band bottom, which frees 0.76 eV. The atoms then move, by 1.0 amu^½ Å in mass-weighted distance, and give 0.08 eV to phonons, so the emission peaks at 0.68 eV. By the forces that set off that motion, the phonons' mean energy is 51 meV, and so the Huang–Rhys factor is 1.6. That makes the band 0.15 eV wide at half its height in the cold, and 0.17 eV at 300 K. The two states' parabolas cross 1.4 eV up, which is the classical barrier to capture without light. Any error in HSE06's gap passes into these energies. Stiff modes rule the phonons' mean energy, so the Huang–Rhys factor is a lower bound. This hybrid's light, as it's calculated here, wasn't checked against measurement."], "on DD-RSH-CAM": ["Our DFT code then relaxed the perfect cell and five of the defect's structures in DD-RSH-CAM, on the same lattice but without dispersion forces. The perfect cell's atoms moved by up to 0.02 Å, which gained 0.14 eV, and the defect's structures were given the same moves beforehand. The valence-band top and the gap of 1.38 eV are DD-RSH-CAM's by our DFT code for the crystal's own cell, whose atoms were relaxed likewise, but on a k-mesh and with its symmetry kept. That narrowed the gap by 0.11 eV. DD-RSH-CAM's share of exact exchange falls from 100% at short range to 8% at long range, which is the inverse of the crystal's electronic permittivity, and is half way between at 0.3 Å. Where a band edge is made of d levels whose shell isn't full, DD-RSH-CAM's gap can be far too wide: by 1 to 3 eV in the monoxides from MnO to NiO (Liu et al., 2020, J. Phys.: Condens. Matter 32, 015502). In our tests it is 0.7 eV too wide in TiO₂, whose shell is empty, and in LiCoO₂, whose cobalt has no moment, it is 6.5 eV where HSE06 gives 4.2.", "At each structure's end our DFT code searched for a lower electronic state, with the net spin free. The atoms were held in that search, so it can miss a state that is lower only once they have moved. At a charge of −3 it found a state 0.50 eV lower, with a net moment of 0.0 μB, which isn't counted, since the host's atoms take moments in it.", "With r²SCAN+rVV10, VASP also relaxed the states that are stable or nearly so in a larger supercell, of 114 atoms whose images lie 13.8 Å apart, and corrected them likewise. That changed their energies by −0.07 eV at +1, −0.06 eV at 0 and −0.04 eV at −1. In that cell they and the perfect crystal were last relaxed with four k-points in place of one, which by itself changed their energies by up to 0.01 eV. DD-RSH-CAM wasn't run in that cell, and its energies at those charges are given the same changes. Any other charge takes the change of the nearest one that was repeated.", "As the Fermi level rises through the gap, the defect's charge goes from +1 to 0, then −1. (+1/0) lies 0.19 eV above the valence-band top and 1.19 eV below the conduction-band bottom. (0/−1) lies 0.58 eV above the valence-band top and 0.80 eV below the conduction-band bottom.", "Counting from the valence-band top, the study from r²SCAN+rVV10's energies, in HSE06's gap of 1.5 eV, has (+1/0) at 0.34 eV; (0/−1) at 0.80 eV. That puts (+1/0) 1.14 eV and (0/−1) 0.68 eV below HSE06's conduction-band bottom.", "At a charge of +1, it has 3 Mo at 2.07 Å, where S had 3 Mo at 2.39 Å, and lies 0.5 Å off the site. At a charge of 0, with one unpaired electron and 73% of the atoms' spin on two Mo, it has 3 Mo at 2.03 to 2.07 Å, where S had 3 Mo at 2.39 Å, and lies 0.6 Å off the site. At a charge of −1, with two unpaired electrons and 78% of the atoms' spin on three Mo, it has 3 Mo at 1.99 to 2.14 Å, where S had 3 Mo at 2.39 Å, and lies 0.6 Å off the site.", "The defect's own relaxation in DD-RSH-CAM gained 0.00 eV at +1, 0.00 eV at 0, 0.00 eV at −1, 0.07 eV at −2 and 0.02 eV at −3.", "At a charge of 0 the defect can capture an electron from the conduction-band bottom, which frees 0.80 eV. The atoms then move, by 1.0 amu^½ Å in mass-weighted distance, and give 0.08 eV to phonons, so the emission peaks at 0.71 eV. By the forces that set off that motion, the phonons' mean energy is 49 meV, and so the Huang–Rhys factor is 1.7. That makes the band 0.15 eV wide at half its height in the cold, and 0.17 eV at 300 K. The two states' parabolas cross 1.6 eV up, which is the classical barrier to capture without light. Any error in DD-RSH-CAM's gap passes into these energies. Stiff modes rule the phonons' mean energy, so the Huang–Rhys factor is a lower bound. This hybrid's light, as it's calculated here, wasn't checked against measurement."]}, "run_times": ["HSE06 single point, with a search for lower states, in our DFT code, 2 runs (54 atoms): 14 s each on one H200.", "HSE06 relaxation, with a search for lower states, in our DFT code, 6 runs (54 atoms): 11 to 51 s each on one H200.", "HSE06 band edges of the host in our DFT code, 2 runs (6 atoms): 19 s each on 16 vCPUs (AMD EPYC).", "HSE06 relaxation of the host's own cell in our DFT code (6 atoms): 13 s on 8 vCPUs (AMD EPYC).", "DD-RSH-CAM single point, with a search for lower states, in our DFT code, 2 runs (54 atoms): 29 to 31 s each on one H200.", "DD-RSH-CAM relaxation, with a search for lower states, in our DFT code, 6 runs (54 atoms): 14 to 52 s each on one H200.", "DD-RSH-CAM band edges of the host in our DFT code, 2 runs (6 atoms): 19 to 24 s each on 16 vCPUs (AMD EPYC).", "DD-RSH-CAM relaxation of the host's own cell in our DFT code (6 atoms): 11 s on 8 vCPUs (AMD EPYC).", "HSE06 single point of a reference in our DFT code, 2 runs (2 to 32 atoms): 5 to 83 s each on 8 vCPUs (AMD EPYC).", "r²SCAN+rVV10 single point, with a search for lower states, in our DFT code, 4 runs (54 atoms): 65 to 107 s each on 8 vCPUs (AMD EPYC).", "r²SCAN+rVV10 single point of a reference in our DFT code, 2 runs (2 to 32 atoms): 4 to 7 s each on 8 vCPUs (AMD EPYC).", "G₀W₀ of the host in our DFT code (6 atoms): 8 s on 16 vCPUs (AMD EPYC).", "G₀W₀ of a doped supercell in our DFT code (54 atoms): 60 s on 16 vCPUs (AMD EPYC)."]}